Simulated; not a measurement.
{"material": "amorphous SiO₂/largely crystalline HfO₂ with an oxide layer of 75% Pm and 25% Eu", "family": "dipole layers between amorphous silica and largely crystalline hafnia", "design": {"dopant": "Eu", "codopant": "Pm", "share": 75}, "added_cations_1e14_per_cm2": {"Eu": 1.81, "Pm": 5.44}, "method": "Learned potentials made this structure. NEP89 quenched the two films, and PET-MAD relaxed them, and then, with every mass set to 25 u, melted the middle of the stack at 5000 K, held it at 3200 K for 4.5 ps, cooled it to 1400 K in 9 ps and then to 100 K, and relaxed it. r²SCAN in VASP at 420 eV (PAW, Γ point, dipole correction) then relaxed it for up to 12 steps, towards 0.12 eV/Å. Atoms tagged 0 stayed where the potentials put them, and those tagged 2 moved as one body. A threshold shift is the vacuum step of a blank, which is the same stack with a layer of HfO₂, less this stack's. The learned potential is poor for open 4f shells, so it melted Y in place of Eu, and only the DFT relaxation tells the two apart. There Eu is trivalent, with its 4f electrons held in the core, so their levels are left out of the gap. The learned potential is poor for open 4f shells, so it melted La in place of Pm, and only the DFT relaxation tells the two apart. There Pm is trivalent, with its 4f electrons held in the core, so their levels are left out of the gap. Our DFT code has no PAW file of Eu, Gd or Yb with 4f in the core, so VASP calculated these cells. The undoped ones are our DFT code's.", "check_against_measurements": "This method missed its check: for six elements, differences between mean shifts were 0.32 V off, where 0.25 was allowed and predicting no change gives 0.44. That supports a large change's direction, and not its size. The other quantities are unchecked. No measured shift was compared for Eu. No measured shift was compared for Pm.", "limits": "There is no silicon channel, gate metal or fixed charge, and the layer was put at the interface by hand. The potentials have no explicit long-range electrostatics. PET-MAD's energies favour large dipoles more than r²SCAN's do, so it probably exaggerates differences between layers. The slab's free faces can set its gap. The melt's height is fixed by an assumed volume for each oxide, which the added thickness mostly repeats.", "note": "This is one small glass. Its step scatters from glass to glass by 0.6 to 1.2 V, depending on the layer, so only the mean of many is a prediction. A state's shares are of its weight inside VASP's PAW spheres, and another division would give other shares.", "caution": "Some of these results are doubtful; see the notes after them.", "zero_of_the_shifts": "The blank only adds HfO₂ to HfO₂, which should shift nothing, yet its vacuum step lies 0.26 ± 0.05 V from that of the stack with no layer, for an unknown cause. So the zero of these shifts is unsure by about that much, and those from the blank were mostly more negative than the measured ones.", "threshold_shift_of_all_cells_V": {"mean": -0.5, "standard_error": 0.063, "cells": 128, "mean_from_the_stack_with_no_layer": -0.236}, "r2SCAN": {"vacuum_step_hafnia_less_silica_eV": -0.498, "slab_gap_eV": 4.272, "highest_filled_state_shares": {"Si": 0.01, "O": 0.97, "Hf": 0.0, "Eu": 0.0, "Pm": 0.01}, "lowest_empty_state_shares": {"Si": 0.04, "O": 0.22, "Hf": 0.57, "Eu": 0.05, "Pm": 0.11}, "threshold_shift_V": -0.463, "largest_force_left_eV_per_angstrom": 1.041, "dopants": {"Eu": {"effective_coordination_number": 6.19, "oxygen_bond_angstrom": 2.339, "share_of_its_oxygens_on_Si": 0.45, "share_of_its_oxygens_on_Hf": 0.64}, "Pm": {"effective_coordination_number": 5.09, "oxygen_bond_angstrom": 2.379, "share_of_its_oxygens_on_Si": 0.58, "share_of_its_oxygens_on_Hf": 0.5}}, "Si_O_Si_bridges": 40, "oxygens_on_one_Si": 16, "O_O_bonds": 0}, "structure_from_the_learned_potentials": {"cell_angstrom": [10.5, 10.5, 29.0], "elements": "Si O Si O O Si Si O Si O O O O Si O Si O O O O Si O Si O O Si Si Si O O O O Si O O Si O O O Si O O O Si O Si O O O O O O O Si Si O O O O O O O Si Si Si O Si O O Si O O Hf Hf Hf Hf Hf O O O Hf Hf O Hf Hf O O O O O O Hf O O O O O O Hf Hf O Hf O O O O O O Hf O O O Hf O Hf O Hf Hf O O O O O Hf O Hf O O O O O Hf Hf O Hf Hf O O O O O O O O O O Eu Pm O Pm Pm O Pm Pm O O O O O O Pm O O Eu", "tags": "11110010100100000000010111100001010100101010001010110011000111111111001122212222211122112112121211111212111212122212112122121212122112212111212211111111111111111111", "positions_angstrom": [[7.91, 5.166, 8.615], [6.84, 7.961, 14.132], [2.58, 1.061, 10.24], [6.326, 9.711, 18.169], [0.617, 8.298, 5.574], [5.634, 7.336, 8.254], [7.242, 3.951, 11.372], [6.863, 6.361, 8.704], [8.218, 7.988, 14.97], [8.092, 10.269, 7.65], [0.619, 5.64, 5.71], [4.998, 7.807, 9.663], [3.835, 1.949, 5.084], [0.667, 4.243, 6.54], [4.625, 6.351, 7.428], [8.202, 0.136, 6.056], [4.425, 3.103, 7.325], [7.179, 9.641, 5.244], [0.771, 4.534, 8.138], [8.822, 2.155, 8.284], [4.677, 1.736, 8.163], [8.014, 4.3, 9.979], [8.435, 2.931, 6.917], [2.55, 9.881, 9.963], [8.214, 4.262, 12.602], [2.641, 2.968, 12.655], [4.86, 5.113, 12.575], [1.352, 7.004, 6.17], [7.817, 1.752, 5.933], [5.42, 7.312, 5.082], [9.778, 3.491, 6.217], [0.15, 8.902, 10.041], [3.579, 0.453, 5.726], [6.691, 2.402, 11.479], [2.006, 3.444, 6.107], [4.021, 1.859, 15.421], [9.753, 10.49, 5.575], [1.272, 7.04, 7.803], [1.155, 3.498, 12.958], [5.799, 8.831, 5.648], [2.605, 1.628, 11.728], [2.869, 7.014, 5.621], [5.977, 4.987, 11.344], [7.788, 0.97, 8.698], [6.238, 1.427, 8.487], [0.658, 9.84, 6.072], [9.296, 6.006, 8.431], [2.009, 0.063, 5.517], [1.067, 7.694, 12.291], [0.725, 9.852, 7.68], [8.07, 0.558, 10.233], [3.707, 9.909, 17.984], [3.978, 0.544, 7.304], [3.627, 3.347, 5.929], [10.318, 8.489, 11.633], [1.058, 1.145, 9.588], [5.976, 8.555, 7.241], [4.214, 4.76, 5.33], [7.401, 4.099, 7.44], [10.374, 0.963, 14.562], [8.959, 7.625, 11.781], [3.824, 1.786, 9.532], [9.478, 0.098, 13.552], [0.395, 5.966, 8.753], [7.233, 0.856, 11.629], [3.582, 4.166, 12.104], [0.988, 10.032, 9.249], [8.208, 0.942, 12.973], [4.566, 9.791, 5.166], [4.319, 6.324, 5.826], [3.142, 2.416, 14.095], [0.906, 6.047, 10.252], [6.731, 4.535, 22.386], [9.318, 2.782, 23.485], [4.068, 9.784, 23.477], [9.885, 5.296, 16.41], [9.32, 9.782, 23.482], [8.171, 1.036, 23.91], [5.322, 6.283, 21.902], [2.6, 6.284, 22.097], [1.484, 4.535, 22.388], [5.3, 6.383, 19.864], [4.067, 4.97, 19.266], [0.121, 3.016, 19.49], [9.317, 6.281, 23.484], [5.362, 4.538, 23.861], [2.681, 1.442, 16.274], [1.244, 4.545, 20.305], [0.112, 8.037, 23.851], [4.025, 8.002, 19.799], [7.958, 1.201, 16.502], [1.484, 8.036, 22.381], [1.08, 9.557, 18.034], [8.17, 4.535, 23.912], [3.902, 1.047, 19.904], [0.111, 4.53, 23.858], [4.962, 0.587, 15.145], [1.552, 6.457, 18.148], [2.613, 8.122, 18.353], [2.373, 1.003, 18.281], [6.56, 8.138, 20.254], [6.733, 8.03, 22.382], [2.922, 2.901, 18.573], [2.597, 2.787, 22.101], [6.524, 0.801, 20.277], [1.02, 1.026, 20.072], [1.296, 4.967, 15.568], [0.073, 2.777, 21.902], [4.637, 3.001, 19.778], [7.852, 6.281, 22.091], [6.728, 6.291, 18.46], [5.319, 2.793, 21.901], [6.735, 1.035, 22.383], [2.597, 9.786, 22.089], [0.008, 9.602, 19.835], [5.36, 1.036, 23.85], [7.381, 1.096, 18.426], [5.057, 9.859, 19.788], [8.171, 8.028, 23.91], [9.326, 7.938, 20.025], [7.847, 2.787, 22.096], [2.921, 8.039, 23.908], [6.12, 2.766, 18.439], [4.068, 2.786, 23.487], [1.347, 8.068, 20.209], [1.482, 1.035, 22.383], [8.909, 10.068, 18.627], [2.921, 1.033, 23.908], [7.971, 4.471, 16.814], [0.07, 9.786, 21.897], [5.362, 8.035, 23.854], [7.893, 8.007, 18.589], [7.661, 4.321, 18.784], [2.92, 4.538, 23.918], [4.069, 6.286, 23.487], [0.109, 6.198, 19.628], [5.32, 9.781, 21.894], [8.686, 2.443, 19.125], [9.186, 4.747, 19.97], [6.315, 4.514, 20.33], [0.077, 6.28, 21.904], [0.48, 1.671, 17.563], [0.111, 1.03, 23.856], [7.844, 9.782, 22.1], [5.574, 4.683, 13.917], [10.245, 9.983, 12.292], [0.958, 2.764, 15.198], [6.537, 7.869, 11.737], [9.234, 6.723, 14.887], [10.192, 5.399, 12.95], [3.097, 4.924, 17.089], [9.553, 3.892, 14.901], [7.176, 3.265, 15.009], [5.324, 9.042, 16.109], [3.86, 7.328, 16.96], [6.231, 10.127, 11.8], [4.381, 6.673, 12.355], [9.083, 9.363, 14.572], [9.359, 6.657, 17.915], [4.761, 3.142, 16.024], [2.8, 7.356, 10.736], [0.168, 4.228, 17.901], [7.79, 8.376, 16.501], [9.824, 0.073, 16.617]]}, "structure_after_r2SCAN": {"cell_angstrom": [10.5, 10.5, 29.0], "elements": "Si O Si O O Si Si O Si O O O O Si O Si O O O O Si O Si O O Si Si Si O O O O Si O O Si O O O Si O O O Si O Si O O O O O O O Si Si O O O O O O O Si Si Si O Si O O Si O O Hf Hf Hf Hf Hf O O O Hf Hf O Hf Hf O O O O O O Hf O O O O O O Hf Hf O Hf O O O O O O Hf O O O Hf O Hf O Hf Hf O O O O O Hf O Hf O O O O O Hf Hf O Hf Hf O O O O O O O O O O Eu Pm O Pm Pm O Pm Pm O O O O O O Pm O O Eu", "tags": "11110010100100000000010111100001010100101010001010110011000111111111001122212222211122112112121211111212111212122212112122121212122112212111212211111111111111111111", "positions_angstrom": [[7.914, 5.182, 8.603], [6.502, 8.5, 14.019], [2.45, 1.262, 10.199], [5.964, 10.374, 17.997], [0.617, 8.298, 5.574], [5.634, 7.336, 8.254], [7.095, 4.147, 11.318], [6.863, 6.361, 8.704], [7.87, 8.514, 14.866], [8.092, 10.269, 7.65], [0.619, 5.64, 5.71], [4.964, 7.887, 9.621], [3.835, 1.949, 5.084], [0.667, 4.243, 6.54], [4.625, 6.351, 7.428], [8.202, 0.136, 6.056], [4.425, 3.103, 7.325], [7.179, 9.641, 5.244], [0.771, 4.534, 8.138], [8.822, 2.155, 8.284], [4.677, 1.736, 8.163], [8.004, 4.37, 9.991], [8.435, 2.931, 6.917], [2.375, 10.04, 10.078], [7.973, 4.529, 12.599], [2.376, 3.398, 12.494], [4.691, 5.413, 12.362], [1.352, 7.004, 6.17], [7.817, 1.752, 5.933], [5.42, 7.312, 5.082], [9.778, 3.491, 6.217], [-0.051, 9.133, 10.006], [3.579, 0.453, 5.726], [6.524, 2.608, 11.347], [2.006, 3.444, 6.107], [3.793, 2.288, 15.246], [9.753, 10.49, 5.575], [1.272, 7.04, 7.803], [0.912, 3.999, 12.798], [5.799, 8.831, 5.648], [2.332, 2.044, 11.573], [2.869, 7.014, 5.621], [5.814, 5.165, 11.167], [7.788, 0.97, 8.698], [6.238, 1.427, 8.487], [0.658, 9.84, 6.072], [9.304, 6.011, 8.402], [2.009, 0.063, 5.517], [0.829, 7.859, 12.204], [0.725, 9.852, 7.68], [8.002, 0.624, 10.248], [3.347, 10.55, 17.871], [3.978, 0.544, 7.304], [3.627, 3.347, 5.929], [10.114, 8.738, 11.596], [0.992, 1.302, 9.417], [5.976, 8.555, 7.241], [4.214, 4.76, 5.33], [7.401, 4.099, 7.44], [10.155, 1.433, 14.387], [8.704, 7.95, 11.761], [3.794, 1.797, 9.522], [9.324, 0.452, 13.428], [0.399, 5.973, 8.744], [7.025, 1.057, 11.519], [3.364, 4.544, 11.896], [0.88, 10.181, 9.228], [7.996, 1.146, 12.832], [4.566, 9.791, 5.166], [4.319, 6.324, 5.826], [2.902, 2.899, 13.942], [0.91, 6.145, 10.229], [6.302, 5.251, 22.218], [8.89, 3.498, 23.317], [3.639, 10.5, 23.31], [9.525, 5.881, 16.3], [8.892, 10.498, 23.314], [7.743, 1.752, 23.742], [4.893, 6.999, 21.734], [2.171, 7.0, 21.929], [1.056, 5.251, 22.221], [4.902, 7.085, 19.708], [3.662, 5.668, 19.158], [-0.262, 3.717, 19.361], [8.889, 6.997, 23.316], [4.933, 5.254, 23.693], [2.438, 2.062, 16.177], [0.858, 5.264, 20.159], [-0.317, 8.753, 23.683], [3.642, 8.705, 19.698], [7.574, 1.883, 16.347], [1.056, 8.751, 22.213], [0.714, 10.254, 17.92], [7.741, 5.251, 23.745], [3.542, 1.756, 19.719], [-0.318, 5.246, 23.691], [4.484, 0.83, 14.989], [1.132, 7.197, 18.031], [2.248, 8.83, 18.266], [2.031, 1.688, 18.117], [6.171, 8.838, 20.088], [6.305, 8.746, 22.215], [2.569, 3.598, 18.377], [2.168, 3.503, 21.933], [6.155, 1.484, 20.11], [0.634, 1.744, 19.913], [0.912, 5.634, 15.355], [-0.356, 3.493, 21.735], [4.254, 3.713, 19.619], [7.423, 6.997, 21.923], [6.354, 6.97, 18.327], [4.89, 3.509, 21.734], [6.306, 1.751, 22.215], [2.168, 10.502, 21.922], [-0.375, 10.314, 19.69], [4.932, 1.752, 23.682], [7.007, 1.784, 18.26], [4.694, 10.556, 19.625], [7.742, 8.744, 23.742], [8.955, 8.634, 19.868], [7.418, 3.503, 21.928], [2.492, 8.755, 23.74], [5.766, 3.469, 18.355], [3.639, 3.502, 23.319], [0.962, 8.787, 20.068], [1.053, 1.751, 22.215], [8.514, 10.763, 18.523], [2.492, 1.749, 23.741], [7.629, 5.103, 16.714], [-0.359, 10.502, 21.729], [4.933, 8.751, 23.686], [7.526, 8.672, 18.462], [7.252, 4.995, 18.654], [2.492, 5.254, 23.75], [3.641, 7.001, 23.319], [-0.297, 6.903, 19.506], [4.892, 10.497, 21.726], [8.338, 3.124, 18.918], [8.83, 5.398, 19.782], [5.915, 5.243, 20.184], [-0.352, 6.996, 21.736], [0.167, 2.33, 17.35], [-0.318, 1.746, 23.689], [7.415, 10.498, 21.933], [5.371, 5.072, 13.732], [10.159, 10.23, 12.269], [0.706, 3.293, 15.098], [6.306, 8.22, 11.689], [8.816, 7.196, 14.78], [9.893, 5.76, 12.995], [2.426, 5.626, 17.154], [9.252, 4.42, 14.874], [6.878, 3.838, 14.973], [5.003, 9.497, 16.029], [3.48, 7.904, 16.932], [5.936, 10.399, 11.637], [4.243, 6.985, 12.174], [8.867, 9.8, 14.515], [8.975, 7.273, 17.792], [4.743, 3.449, 15.817], [2.61, 7.572, 10.712], [-0.015, 4.895, 17.754], [7.419, 8.963, 16.376], [9.452, 0.673, 16.474]]}, "notes_on_the_results": {"known_limit": "Where our DFT code holds a lanthanide's 4f shell in the core, it uses pslibrary's PAW files with an added f projector. That projector was set by agreement with VASP, so a repeat in VASP isn't wholly independent. "}, "run_times": ["melt and quench of 2 cells with the learned potential PET-MAD, 64 runs (164 atoms): 1,916 to 7,999 s each on 4 vCPUs (AMD EPYC, Intel Xeon).", "r²SCAN relaxation in VASP, 128 runs (164 atoms): 861 to 7,116 s each on 16 vCPUs (AMD EPYC, Intel Xeon).", "HSE06 single point in VASP, 4 runs (164 atoms): 1,146 to 2,007 s each on 16 vCPUs (AMD EPYC)."]}